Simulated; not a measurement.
{"formula": "K2AgIn3Se6", "space_group": "C2/c", "property": "a calculation that gave no result", "of": "relaxed structure and ground state", "method": {"name": "r²SCAN", "program": "ABINIT 10.8.3", "in_general": "The crystal is relaxed with density functional theory in ABINIT, a plane-wave PAW code, using r²SCAN, a meta-GGA functional, with spin. DFT starts from a learned potential's guess (PET-MAD or PET-OMat) where that lies near the starting structure, and from the starting structure too where the guess goes far. A few collinear magnetic orders are tried wherever a moment survives, and the relaxation keeps the starting symmetry unless such an order lowers it. All this is at 0 K, for perfectly ordered crystals, without zero-point energy, spin–orbit coupling, a Hubbard U or long-range dispersion forces. ABINIT's PAW files are the JTH set, which was made with PBE."}, "notes": ["Its times may leave out other runs that it had begun."], "structure": {"relaxed_in": null, "starting_structure": "a calculated one from the Materials Project", "before_relaxation": {"space_group": "C2/c", "cell": {"a": 11.748, "b": 11.724, "c": 21.384, "beta": 98.1}, "sites": [["K", "8f", 0.0699, 0.1773, 0.0831], ["K", "8f", 0.1549, 0.4498, 0.4168], ["Ag", "4e", 0, 0.0625, 0.25], ["Ag", "4e", 0, 0.5653, 0.25], ["In", "8f", 0.0351, 0.1862, 0.8886], ["In", "8f", 0.2146, 0.4369, 0.6117], ["In", "8f", 0.2471, 0.186, 0.75], ["Se", "8f", 0.0483, 0.334, 0.5393], ["Se", "8f", 0.1006, 0.4261, 0.1748], ["Se", "8f", 0.1171, 0.0544, 0.6744], ["Se", "8f", 0.1397, 0.201, 0.3254], ["Se", "8f", 0.1564, 0.0385, 0.9609], ["Se", "8f", 0.1556, 0.3175, 0.8257]]}}, "notes_on_the_results": {"notes": ["Our own script stopped ABINIT's run of band energies, because its log had been silent for 30 minutes. But ABINIT logs only the first k-point of such a run, so it was probably still working. That is listed as an error, though the stop was ours."]}, "run_times": {"this_calculation": ["The learned potential PET-MAD, first guess at the structure, which DFT may not use (48 atoms): 10 s on 4 vCPUs (AMD EPYC).", "ABINIT, r²SCAN single point, 2 runs (48 atoms): 34 min (16 k-points) and 46 min (9 k-points, spin-polarised, light settings) on 16 vCPUs (AMD EPYC).", "The learned potential PET-OMat, finite-difference Hessian to precondition DFT's relaxation (48 atoms): 16 s on 4 vCPUs (AMD EPYC).", "ABINIT, r²SCAN relaxation (48 atoms, 9 k-points, 3 steps): 69 min on 16 vCPUs (AMD EPYC).", "ABINIT, r²SCAN single point with band energies, unfinished, 2 runs (48 atoms): 53 min (9 k-points) and 63 min (16 k-points) on 16 vCPUs (AMD EPYC).", "Together these used 71 vCPU-hours."]}}